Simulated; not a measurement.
{"formula": "Mn(N2H4)(SO4)", "space_group": "Pccn", "property": "electric field gradients and quadrupole couplings", "method": {"name": "r²SCAN", "program": "dft", "known_error": "In our tests on 74 crystals, none a known magnet or with a U, 83 quadrupole couplings lay typically 10% from the measured ones, but small ones can be far off, and in four salts with nearly degenerate d orbitals Fe's Mössbauer splittings were mostly 1.6 to 3 times too large."}, "notes": ["The gradients are for atoms at rest. Vzz is the tensor's principal value of largest size. A coupling is the size of eQVzz/h, for the isotope's tabulated quadrupole moment Q (Stone, IAEA, INDC(NDS)-0833, 2021). A site's number counts its element's sites in the structure's order.", "The gradients are those of the magnetic state, whose order, uneven filling of the orbitals or slight distortion can give a site a gradient or an asymmetry that the structure's symmetry forbids. Where it makes a site's atoms differ, the largest is given. An NQR line leaves out the hyperfine field of that order, which would split it.", "Our tests had no ²H, and no ¹⁴N in a molecule. Where water or a CH₃, NH₃ or NH₄ group turns, a measured coupling is an average, and can be far smaller.", "The remaining notes are on the crystal's structure and ground state.", "r²SCAN can choose the wrong magnetic order, or give one to a crystal that really has none."], "caution": "Some of these results are doubtful; see the notes after them.", "values": {"sites": {"Mn": {"Vzz_1e21_V_per_m2": -4.12, "asymmetry": 0.22, "Vzz_axis": "towards a neighbouring N", "isotope": "55Mn", "quadrupole_coupling_size_MHz": 32.9, "highest_NQR_line_MHz": 9.77}, "N": {"Vzz_1e21_V_per_m2": -9.33, "asymmetry": 0.99, "isotope": "14N", "quadrupole_coupling_size_MHz": 4.61, "highest_NQR_line_MHz": 4.6}, "H1": {"Vzz_1e21_V_per_m2": 3.3, "asymmetry": 0.14, "isotope": "2H", "quadrupole_coupling_size_MHz": 0.228, "highest_NQR_line_MHz": 0.179}, "H2": {"Vzz_1e21_V_per_m2": 3.28, "asymmetry": 0.16, "isotope": "2H", "quadrupole_coupling_size_MHz": 0.227, "highest_NQR_line_MHz": 0.179}, "S": {"Vzz_1e21_V_per_m2": -0.25, "asymmetry": 0.79, "isotope": "33S", "quadrupole_coupling_size_MHz": 0.423, "highest_NQR_line_MHz": 0.232}, "O1": {"Vzz_1e21_V_per_m2": 13.8, "asymmetry": 0.12, "isotope": "17O", "quadrupole_coupling_size_MHz": 8.53, "highest_NQR_line_MHz": 2.55}, "O2": {"Vzz_1e21_V_per_m2": 14.0, "asymmetry": 0.06, "isotope": "17O", "quadrupole_coupling_size_MHz": 8.66, "highest_NQR_line_MHz": 2.6}}}, "structure": {"cell": {"a": 6.387, "b": 7.873, "c": 9.046}, "sites": [["Mn", "4a", 0, 0, 0], ["N", "8e", 0.2328, 0.6582, 0.0784], ["H", "8e", 0.1062, 0.6394, 0.0118], ["H", "8e", 0.1865, 0.6254, 0.1823], ["S", "4c", 0.25, 0.25, 0.2405], ["O", "8e", 0.0636, 0.2183, 0.1462], ["O", "8e", 0.2127, 0.0984, 0.8334]], "relaxed_in": "r²SCAN", "starting_structure": "a measured one from the Crystallography Open Database"}, "ground_state": {"method": "r²SCAN", "program": "dft", "energy_above_hull_meV_per_atom": 117, "magnetic_order": "antiferromagnetic"}, "notes_on_the_results": {"notes": ["By Löwdin's projections, Mn's d orbitals hold 5.22 electrons, and dxy + dx²−y² − (dxz + dyz)/2 − dz² is −0.02, with z along the axis of Vzz. These counts move charge from anions to cations, so they compare only between sites with like neighbours, and to about 0.03 electron. A positive imbalance makes Vzz more positive, but uneven p orbitals, which aren't counted, often outweigh it.", "Where the asymmetry is near 1, Vzz's sign and axis say little.", "The remaining notes are on the crystal's structure and ground state.", "Without a U, the gap in r²SCAN of a compound with moments on an open d shell can be several times too narrow."]}, "run_times": {"this_property": ["r²SCAN single point with electric field gradients (48 atoms, 80 k-points, spin-polarised): 41 s on 16 vCPUs (AMD EPYC).", "r²SCAN single point (48 atoms, 80 k-points, spin-polarised): 53 s on 16 vCPUs (AMD EPYC).", "Together these used 25 vCPU-minutes."]}}